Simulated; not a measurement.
{"formula": "CuZnRuO4", "space_group": "Imma", "property": "orbital make-up of the electronic states", "method": {"name": "r²SCAN+U (U = 3 eV on Cu), with Löwdin's projections of the states", "program": "our DFT code", "known_error": "In our tests on eleven compounds of Cr to Ni, VASP's U, which acts on other orbitals than our DFT code's, gave the d states 1 to 9 points more of the valence edge, in one made the lowest empty state another band's, and moved the d states' centre up by up to 0.4 eV and the anion's p down by up to 0.6 in the five where those were compared, while another choice of orbitals often changes a share by 10 to 60% of itself."}, "notes": ["Our DFT code projects the states on free atoms' orbitals, made orthogonal by Löwdin's method, and our own script averages over energy, so counts and shares are approximate.", "A shell's centre is the mean energy of the middle 80% of its filled states, over all its element's atoms, and its marks are the means around their 10% and 90% points. Its count includes its share of the bonds, so a formally empty shell has one too.", "What a shell has below the lowest energy that is counted, as in the 2s bands of N, O and F, is left out, so its count can be short.", "In our tests against measurement (in arXiv:1505.05245 and arXiv:2007.11150), r²SCAN put the d states of Zn and Cd 1.6 to 3.2 eV too high.", "Energies are from the valence-band top, and states are counted down to −12 eV, or −17 for Zn 3d. A shell may have gaps between its marks, so its centre is a mean and needn't be a level. Weight in a distant band can pull a mark far out, and the centre too.", "The U lowers the filled states of the shell that it acts on and raises the empty ones, so these figures depend on its size.", "The shares of the highest filled and the lowest empty state are means over any states that are degenerate with them. Those within 0.3 eV can differ, since a flatter band nearby can outweigh that state.", "The rest of the states lies in shells that aren't named, such as most elements' outer s, or in no orbital, as between the atoms. Most metals' empty p shells aren't projected on, so their neighbours' counts and shares take in part of that weight.", "The remaining notes are on the crystal's structure and ground state.", "r²SCAN+U can choose the wrong magnetic order, or give one to a crystal that really has none.", "Where Cu is beyond divalent, the gap and the moments can be false: r²SCAN with a U gave both to LaCuO₃, whose films are paramagnetic metals (Wang et al., arXiv:2504.07369, 2025)."], "caution": "The crystal's structure or ground state is in some doubt; see the notes after the results.", "structure": {"cell": {"a": 5.77, "b": 5.831, "c": 9.111}, "sites": [["Cu", "4c", 0.25, 0.25, 0.25], ["Zn", "4e", 0, 0.25, 0.6539], ["Ru", "4a", 0, 0, 0], ["O", "8h", 0, 0.0251, 0.2203], ["O", "8i", 0.2354, 0.25, 0.9819]], "relaxed_in": "r²SCAN+U (U = 3 eV on Cu)", "starting_structure": "a calculated one from the Alexandria database"}, "values": {"filled_shells": {"Cu 3d": {"electrons_per_atom": 9.2, "centre_eV": -4.27, "lower_mark_eV": -6.7, "upper_mark_eV": -2.3}, "Zn 3d": {"electrons_per_atom": 9.9, "centre_eV": -6.1, "lower_mark_eV": -7.3, "upper_mark_eV": -4.1}, "Ru 4d": {"electrons_per_atom": 5.9, "centre_eV": -3.91, "lower_mark_eV": -7.4, "upper_mark_eV": -0.6}, "O 2p": {"electrons_per_atom": 5.1, "centre_eV": -4.71, "lower_mark_eV": -7.4, "upper_mark_eV": -1.9}}, "shares_within_0.3_eV_of_the_valence_band_top_percent": {"Ru 4d": 68, "O 2p": 23, "Cu 3d": 5, "Zn 3d": 1, "the rest": 3}, "shares_within_0.3_eV_of_the_conduction_band_bottom_percent": {"Ru 4d": 71, "O 2p": 23, "Cu 3d": 2, "Zn 3d": 1, "the rest": 4}, "shares_of_the_highest_filled_state_percent": {"Ru 4d": 70, "O 2p": 25, "Zn 3d": 1, "the rest": 3}, "shares_of_the_lowest_empty_state_percent": {"Ru 4d": 81, "O 2p": 15, "the rest": 4}, "other_spins_edge_below_the_valence_band_top_eV": 0.25, "other_spins_edge_above_the_conduction_band_bottom_eV": 0.67, "top_and_bottom_have_opposite_spins": false}, "ground_state": {"method": "r²SCAN+U", "program": "our DFT code", "energy_above_hull_meV_per_atom": 43, "magnetic_order": "ferrimagnetic"}, "notes_on_the_results": {"notes": ["The remaining notes are on the crystal's structure and ground state.", "In its magnetic order, a distortion strains the crystal by up to 0.3% and shifts atoms by up to 0.03 Å, which is averaged out in the structure that is given.", "The electrons with a U may settle in several states, and this is the lowest that a search found in this cell.", "The crystal has moments on Ru, which has no U, and in our tests on such compounds so narrow a gap in r²SCAN+U was typically a seventh of HSE06's.", "The ground state leaves out spin–orbit coupling, which is strong on Ru, and can change or remove the moments, and with them the order and any gap."]}, "run_times": {"this_property": ["Our DFT code, r²SCAN+U single point with density of states (14 atoms, 294 k-points, 12×12×12 k-mesh for the density of states, spin-polarised): 88 s on 16 vCPUs (AMD EPYC)."]}}